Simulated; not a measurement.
{"material": "GaSe-type GaInS₂ (S–Ga–In–S from the bottom) on GaSe-type GaInS₂ (S–In–Ga–S from the bottom), parallel", "series": ["One layer on GaSe-type GaInS₂ (S–In–Ga–S from the bottom), parallel, on a common lattice: the upper layer changes", "GaSe-type GaInS₂ (S–Ga–In–S from the bottom) on one layer, parallel, on a common lattice: the lower layer changes", "Bilayers of one compound, of GaSe's type, in which one layer is the mirror image of the other: the compound changes"], "method": "Plane-wave PAW DFT in VASP, with static nuclei and a dipole correction, for a free-standing stack. It's relaxed in r²SCAN+rVV10 at 480 eV and 12×12 k-points, and again in each of rev-vdW-DF2, optB86b-vdW and LDA, on that method's own lattice. The lattice is the lone layer's. HSE06-D3(BJ) gives single points on the r²SCAN+rVV10 structures, at 350 eV and 9×9 k-points. Levels are generalised Kohn–Sham ones, on the mesh and the lines of symmetry, or for HSE06 on its mesh and at the main method's edges and valleys. Spin–orbit coupling is left out unless it's named, and starts with spin were tried in r²SCAN+rVV10. Each layer's type of structure is assumed, and it may never have been made in that form. The whole upper layer is shifted along the cell's long diagonal, and at each shift only its mean place in the plane is held. Each stacking keeps its symmetry, which in the hollows is threefold. Barriers and stresses are read from a Fourier series through those energies and slopes. Real bilayers switch by moving their walls, so the barrier gives no coercive field. The FFT grids are set by hand, so that compared runs share them, and VASP warns wherever one is under its accurate size.", "definitions": "In the eclipsed stacking the facing anions lie over each other, and the hollow ones are a third and two thirds of the cell's long diagonal from it. A stacking's letters are its planes' sites from the bottom, with capitals for the anions and a space between layers. Two layers are parallel if the sites run the same way from the first plane of each to its second. The binding energy is against the layers alone on the same lattice, per area of one interface, and a spacing is between the facing planes of atoms. The potential's step is the electrostatic potential in the vacuum above less that below, and so is positive where the dipole points up. An electron's vacuum level is that much higher below than above. The polarisation is the dipole per area, which is ε₀ times the step. The moved electrons are those that cross the middle of a gap as the layers are put together.", "known_errors": ["Against measurements, r²SCAN+rVV10's mean absolute error, as a share of their mean, is 16% for the steps of BN's and four dichalcogenides' parallel stacks of 2 to 6 layers (chiefly Wang et al., arXiv:2108.07659, and Cao et al., arXiv:2407.20303; 14 values, mostly too low; 18% in changes between like cases, with 13 of 16 the right way; mark met); 2.8% for a BN bilayer's steps up to 1.7 GPa (arXiv:2609.30491; 5 values, mostly too high; 13% in changes between like cases, with 10 of 10 the right way; mark met); 6% for the splittings at K between the layers of WSe₂ (2 values; 36% in changes between like cases, with 1 of 1 the right way; mark met); 7% for bilayers' shear modes (10 values, mostly too low; 29% in changes between like cases, with 4 of 4 the right way; mark met); 6% for their breathing modes (7 values, mostly too low; 48% in changes between like cases, with 5 of 5 the right way; mark met); 51% for a shear wall's width in WS₂ (Weston et al., arXiv:1911.12664, who don't define it; 1 value, too high; mark missed); 0.3% for hexagonal layers' lattice constants, against their bulk crystals' (11 values, mostly too high; 2.2% in changes between like cases, with 53 of 53 the right way; mark met); 1.6% for the distances between layers' middles, against their bulk crystals' (13 values, mostly too high; 3.4% in changes between like cases, with 67 of 67 the right way; mark met). The marks are our own, and were set beforehand.", "Barriers and binding energies weren't checked against measurements. In an early sample of these bilayers, the bridge's energy differs from the RPA's by 6% (40 cases, and 30% at worst) in r²SCAN+rVV10, and by 77% (40 cases, mostly above, and 124% at worst) in HSE06-D3(BJ). Neither the RPA nor HSE06-D3(BJ) has its own spacings, on which that energy depends steeply.", "The LDA has no long-range dispersion. Its binding energies in an early sample of bilayers differ from r²SCAN+rVV10's by 34% (144 cases, mostly below, and 50% at worst).", "In an early sample, Quantum ESPRESSO differs from VASP by 7% (47 cases, mostly below, and at worst −9.9 against +1.9 mV) in the step, and 11% (56 cases, mostly below, and 18% at worst) in the bridge's energy. Each such percentage is the sum of the differences' sizes over the sum of the values'. A later case can differ by more than the sample's worst.", "A Janus layer's own step differs between the codes through Quantum ESPRESSO's potentials, which were made for PBE. In one MoSSe layer its step is 11% under VASP's with PseudoDojo's and 5% over with SG15's, while harder potentials move VASP's by under 2%.", "Band edges and gaps weren't checked against measurements. These methods' gaps, HSE06's included, are usually under a free layer's quasiparticle gap."], "layers_from_the_bottom": [{"layer": "GaSe-type GaInS₂ (S–In–Ga–S from the bottom)", "structure": "of GaSe's type", "r²SCAN+rVV10": {"own_lattice_constant_A": 3.709, "strain_percent": 0.0, "size_of_its_own_step_V": 0.405}}, {"layer": "GaSe-type GaInS₂ (S–Ga–In–S from the bottom)", "structure": "of GaSe's type", "r²SCAN+rVV10": {"own_lattice_constant_A": 3.709, "strain_percent": 0.0, "size_of_its_own_step_V": 0.405}}], "symmetry": "The two hollow stackings are each other's mirror images, with the same energy and opposite dipoles. So only the first is listed, and the bridge and the eclipsed stacking have no vertical dipole.", "lattice_constant_A": {"r²SCAN+rVV10": 3.709, "rev-vdW-DF2": 3.734, "optB86b-vdW": 3.724, "LDA": 3.66}, "binding_energy_in_the_lower_hollow_meV_per_A2": {"r²SCAN+rVV10": 15.14, "LDA": 9.17}, "stackings": {"first hollow": {"sites": "AbbA BccB", "spacing_A": {"r²SCAN+rVV10": 3.126, "rev-vdW-DF2": 3.051, "optB86b-vdW": 3.05, "LDA": 2.924}, "potential's_step_mV": {"r²SCAN+rVV10": -0.2, "rev-vdW-DF2": -6.5, "optB86b-vdW": -6.4, "LDA": -13.6, "HSE06-D3(BJ)": 4.3}, "upward_force_left_on_the_upper_layer_eV_per_A_per_cell": {"HSE06-D3(BJ)": -0.063}, "electrons_moved_up_1e12_per_cm2": {"r²SCAN+rVV10": [0.41]}, "rise_of_the_mean_potential_at_the_atoms_between_the_layers_mV": {"r²SCAN+rVV10": -0.8, "rev-vdW-DF2": -6.5, "rev-vdW-DF2 with spin–orbit coupling": -6.5, "optB86b-vdW": -6.3, "LDA": -14.7, "HSE06": 4.1}, "shear_mode_of_rigid_layers_per_cm": {"r²SCAN+rVV10": 15.9, "rev-vdW-DF2": 16.1, "optB86b-vdW": 16.2, "LDA": 17.5}, "breathing_mode_of_rigid_layers_per_cm": {"r²SCAN+rVV10": 27.6, "rev-vdW-DF2": 28.0, "optB86b-vdW": 28.3, "LDA": 28.7}, "gap_eV": {"r²SCAN+rVV10": 2.014, "rev-vdW-DF2": 1.43, "rev-vdW-DF2 with spin–orbit coupling": 1.428, "optB86b-vdW": 1.512, "LDA": 1.607, "HSE06": 2.496}, "valence_and_conduction_edges_against_the_vacuum_above_eV": {"r²SCAN+rVV10": [-6.542, -4.527], "rev-vdW-DF2": [-6.442, -5.012], "rev-vdW-DF2 with spin–orbit coupling": [-6.438, -5.01], "optB86b-vdW": [-6.43, -4.918], "LDA": [-6.413, -4.806], "HSE06": [-6.848, -4.352]}, "their_places": {"r²SCAN+rVV10": ["0.14 of the way from Γ to K, with 50% and 50% on the layers from the bottom", "Γ, with 48% and 52% on the layers from the bottom"], "rev-vdW-DF2 with spin–orbit coupling": ["0.17 of the way from Γ to K, with 50% and 50% on the layers from the bottom", "Γ, with 48% and 52% on the layers from the bottom"], "HSE06": ["0.14 of the way from Γ to K, with 51% and 49% on the layers from the bottom", "Γ, with 48% and 52% on the layers from the bottom"]}}, "bridge": {"sites": "midway between the hollows", "energy_over_the_first_hollow_meV_per_cell": {"r²SCAN+rVV10": 17.04, "LDA": 18.12, "HSE06-D3(BJ)": 22.69}, "spacing_A": {"r²SCAN+rVV10": 3.253, "LDA": 3.075}, "upward_force_left_on_the_upper_layer_eV_per_A_per_cell": {"HSE06-D3(BJ)": -0.061}}, "eclipsed": {"sites": "AbbA AbbA", "energy_over_the_first_hollow_meV_per_cell": {"r²SCAN+rVV10": 76.3, "optB86b-vdW": 79.08, "LDA": 66.95, "HSE06-D3(BJ)": 105.66}, "spacing_A": {"r²SCAN+rVV10": 3.836, "rev-vdW-DF2": 3.744, "optB86b-vdW": 3.734, "LDA": 3.732}, "upward_force_left_on_the_upper_layer_eV_per_A_per_cell": {"HSE06-D3(BJ)": -0.058}}}, "sliding_between_the_hollows": {"change_in_the_step_from_the_first_to_the_second_mV": {"r²SCAN+rVV10": 0.5, "rev-vdW-DF2": 13.1, "optB86b-vdW": 12.8, "LDA": 27.1, "HSE06-D3(BJ)": -8.6}, "half_the_change_in_polarisation_pC_per_m": {"r²SCAN+rVV10": 0.002, "rev-vdW-DF2": 0.058, "optB86b-vdW": 0.057, "LDA": 0.12, "HSE06-D3(BJ)": 0.038}, "methods_agree_on_that_change's_sign": "no", "barrier_from_the_lower_hollow_meV_per_cell": {"r²SCAN+rVV10": 17.04, "LDA": 18.12}, "barrier_from_the_lower_hollow_meV_per_A2": {"r²SCAN+rVV10": 1.43, "LDA": 1.561}, "largest_shear_stress_out_of_the_lower_hollow_MPa": {"r²SCAN+rVV10": 341.0, "optB86b-vdW": 338.0, "LDA": 380.0}}, "lone_wall_between_opposite_domains": {"model": "These are worked out from each method's sliding curve and the layer's stiffness, by the continuum Frenkel–Kontorova model of two flat sheets that share the strain, and not from a cell with a wall in it. A shear wall runs along the slip, and a tensile one across it. The width is the slip over its steepest gradient.", "layer's_C11_and_C12_N_per_m": {"r²SCAN+rVV10": [77.9, 22.3], "rev-vdW-DF2": [68.9, 17.7], "optB86b-vdW": [70.1, 18.3], "LDA": [76.4, 20.7]}, "shear_wall's_energy_eV_per_nm": {"r²SCAN+rVV10": 0.71, "rev-vdW-DF2": 0.685, "optB86b-vdW": 0.694, "LDA": 0.742}, "shear_wall's_width_nm": {"r²SCAN+rVV10": 3.73, "rev-vdW-DF2": 3.62, "optB86b-vdW": 3.59, "LDA": 3.52}, "tensile_wall's_energy_eV_per_nm": {"r²SCAN+rVV10": 1.188, "rev-vdW-DF2": 1.125, "optB86b-vdW": 1.143, "LDA": 1.23}, "tensile_wall's_width_nm": {"r²SCAN+rVV10": 6.25, "rev-vdW-DF2": 5.94, "optB86b-vdW": 5.91, "LDA": 5.84}}, "r²SCAN+rVV10_along_the_long_diagonal": {"shift_from_the_eclipsed_stacking_A": [0.0, 1.071, 2.142, 2.677, 3.212], "energy_meV_per_cell": [76.3, 48.98, 0.0, 9.65, 17.04], "spacing_A": [3.836, 3.533, 3.126, 3.196, 3.253], "potential's_step_mV": [0.0, 0.5, -0.2, -0.2, 0.0]}, "r²SCAN+rVV10_structure_in_the_first_hollow": {"cell_A": [[3.2124, -1.8547, 0.0], [3.2124, 1.8547, 0.0], [0.0, 0.0, 28.0]], "fractional_positions": {"S": "0.0000 0.0000 0.2690; 0.0000 0.0000 0.4442; 0.3333 0.3333 0.5558; 0.3333 0.3333 0.7310", "In": "0.3333 0.3333 0.3142; 0.6667 0.6667 0.6858", "Ga": "0.3333 0.3333 0.4077; 0.6667 0.6667 0.5923"}}, "run_times": ["r²SCAN+rVV10 relaxation in VASP, 3 runs (4 atoms): 318 to 598 s each on 8 vCPUs (AMD EPYC, Intel Xeon).", "r²SCAN+rVV10 relaxation in VASP, 4 runs (4 to 8 atoms): 334 to 1,090 s each on 16 vCPUs (AMD EPYC, Intel Xeon).", "r²SCAN+rVV10 relaxation in VASP, 4 runs (8 atoms): 853 to 1,174 s each on 32 vCPUs (AMD EPYC, Intel Xeon).", "r²SCAN+rVV10 single point and bands in VASP (8 atoms): 292 s on 32 vCPUs (Intel Xeon).", "r²SCAN+rVV10 single points in VASP (8 atoms): 1,538 s on 16 vCPUs (AMD EPYC).", "rev-vdW-DF2 relaxation in VASP, 6 runs (4 to 8 atoms): 107 to 353 s each on 8 vCPUs (AMD EPYC, Intel Xeon).", "rev-vdW-DF2 relaxation in VASP, 3 runs (8 atoms): 397 to 525 s each on 16 vCPUs (AMD EPYC).", "rev-vdW-DF2 single point and bands in VASP (8 atoms): 168 s on 16 vCPUs (AMD EPYC).", "rev-vdW-DF2 single point and bands with spin–orbit coupling in VASP (8 atoms): 644 s on 32 vCPUs (AMD EPYC).", "rev-vdW-DF2 single points in VASP (8 atoms): 622 s on 8 vCPUs (Intel Xeon).", "optB86b-vdW relaxation in VASP, 6 runs (4 to 8 atoms): 60 to 615 s each on 8 vCPUs (AMD EPYC, Intel Xeon).", "optB86b-vdW relaxation in VASP, 3 runs (8 atoms): 309 to 382 s each on 16 vCPUs (AMD EPYC).", "optB86b-vdW single point and bands in VASP (8 atoms): 169 s on 16 vCPUs (AMD EPYC).", "optB86b-vdW single points in VASP (8 atoms): 999 s on 8 vCPUs (AMD EPYC).", "LDA relaxation in VASP, 6 runs (4 to 8 atoms): 72 to 322 s each on 8 vCPUs (AMD EPYC).", "LDA relaxation in VASP, 3 runs (8 atoms): 171 to 297 s each on 16 vCPUs (AMD EPYC, Intel Xeon).", "LDA single point and bands in VASP (8 atoms): 157 s on 16 vCPUs (AMD EPYC).", "LDA single points in VASP (8 atoms): 793 s on 8 vCPUs (AMD EPYC).", "HSE06-D3(BJ) single point in VASP, 3 runs (8 atoms): 1,589 to 2,361 s each on 32 vCPUs (AMD EPYC).", "r²SCAN+rVV10 single points with spin in VASP (8 atoms): 1,022 s on 16 vCPUs (AMD EPYC).", "r²SCAN+rVV10 single points of the layers, together and alone, in VASP (8 atoms): 510 s on 16 vCPUs (Intel Xeon)."]}